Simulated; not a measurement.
{"formula": "Mn2SiO4", "space_group": "Pnma", "property": "sound speeds, the Debye temperature, and rough estimates of the thermal conductivity", "method": {"name": "Christoffel's equation for sound, starting from the crystal as relaxed in BLYP", "program": "dft", "run_in": "BLYP", "by_quantity": ["Debye temperature, longitudinal speed of sound, transverse speed of sound: BLYP, from the elastic constants"], "in_general": "The elastic constants, from strained cells in the ground state's own method, give the speeds and the Debye temperature. Cahill's model gives the conductivity of a glass, and Slack's formula a rough one for the crystal, with no scattering calculated and the anharmonicity guessed from Poisson's ratio. In our test on 51 measured crystals, with r²SCAN's elastic constants, Slack's was typically off by a factor of 2.6, either way. The ground state's own program gives the stresses. Our own scripts fit the elastic constants to them, and apply the published formulas."}, "caution": "Some of these results are doubtful; see the notes after them.", "values": {"longitudinal_sound_speed_of_a_polycrystal_in_km/s": 5.94, "shear_sound_speed_of_a_polycrystal_in_km/s": 2.49, "Debye_mean_of_the_sound_speeds_in_km/s": 2.69, "highest_sound_speed_in_any_direction_in_km/s": 7.42, "lowest_sound_speed_in_any_direction_in_km/s": 0.96, "acoustic_impedance_of_a_polycrystal_in_MRayl": 23.5, "Debye_temperature_from_the_elastic_constants_in_K": 348, "least_lattice_thermal_conductivity_at_300_K_by_Cahill's_model_in_W/(m_K)": 0.99, "lattice_thermal_conductivity_at_300_K_by_Slack's_formula_in_W/(m_K)": 0.5}, "structure": {"cell": {"a": 10.78, "b": 6.339, "c": 4.974}, "sites": [["Mn", "4a", 0, 0, 0], ["Mn", "4c", 0.2155, 0.25, 0.4861], ["Si", "4c", 0.403, 0.25, 0.9275], ["O", "4c", 0.0457, 0.25, 0.7112], ["O", "4c", 0.4062, 0.25, 0.2568], ["O", "8d", 0.1634, 0.5405, 0.2885]], "relaxed_in": "BLYP", "starting_structure": "a measured one from the Crystallography Open Database"}, "notes_on_the_results": {"notes": ["Sound, from the elastic constants by the DFT code's BLYP: in a polycrystal 5.94 km/s lengthwise and 2.49 in shear, from a bulk modulus of 107 GPa, a shear modulus of 24.5 GPa and a density of 3.95 g/cm³. Its acoustic impedance is 23.5 MRayl.", "The three waves' speeds in km/s are 5.89, 2.95 and 0.96 along a; 6.86, 2.93 and 0.96 along b; 7.42, 2.95 and 2.93 along c. Over all directions they range from 0.96 to 7.42.", "Debye temperature: 348 K, from a mean speed of 2.69 km/s, which is over the single crystal's directions and weights the slowest waves most.", "Cahill's model gives 0.99 W/(m K) at 300 K for the conductivity that its lattice would have as a glass, which is roughly the least that it could have.", "Slack's formula gives 0.45 W/(m K) at 300 K, for 28 atoms in the primitive cell and a Grüneisen parameter of 2.55, which is only guessed from Poisson's ratio, 0.39. No scattering of phonons was calculated. That is under the value for a glass, so one of the two estimates has failed here."]}, "run_times": {"this_calculation": ["BLYP relaxation in a fixed cell for the elastic constants, 7 runs (28 atoms, 60 k-points, spin-polarised): from 31 s (3 steps) to 3.0 min (7 steps) on 16 vCPUs, summing to 8.8 min."]}}